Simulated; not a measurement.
{"formula": "Ca3ZnMnO6", "space_group": "R-3c", "property": "orbital make-up of the electronic states", "method": {"name": "r²SCAN+U (U = 1.7 eV on Mn), with Löwdin's projections of the states", "program": "our DFT code", "known_error": "In our tests on eleven compounds of Cr to Ni, VASP's U, which acts on other orbitals than our DFT code's, gave the d states 1 to 9 points more of the valence edge, in one made the lowest empty state another band's, and moved the d states' centre up by up to 0.4 eV and the anion's p down by up to 0.6 in the five where those were compared, while another choice of orbitals often changes a share by 10 to 60% of itself."}, "notes": ["Our DFT code projects the states on free atoms' orbitals, made orthogonal by Löwdin's method, and our own script averages over energy, so counts and shares are approximate.", "A shell's centre is the mean energy of the middle 80% of its filled states, over all its element's atoms, and its marks are the means around their 10% and 90% points. Its count includes its share of the bonds, so a formally empty shell has one too.", "What a shell has below the lowest energy that is counted, as in the 2s bands of N, O and F, is left out, so its count can be short.", "In our tests against measurement (in arXiv:1505.05245 and arXiv:2007.11150), r²SCAN put the d states of Zn and Cd 1.6 to 3.2 eV too high.", "Energies are from the valence-band top, and states are counted down to −12 eV, or −17 for Zn 3d. A shell may have gaps between its marks, so its centre is a mean and needn't be a level. Weight in a distant band can pull a mark far out, and the centre too.", "The U lowers the filled states of the shell that it acts on and raises the empty ones, so these figures depend on its size.", "The shares of the highest filled and the lowest empty state are means over any states that are degenerate with them. Those within 0.3 eV can differ, since a flatter band nearby can outweigh that state.", "The rest of the states lies in shells that aren't named, such as most elements' outer s, or in no orbital, as between the atoms. Most metals' empty p shells aren't projected on, so their neighbours' counts and shares take in part of that weight.", "The empty d shell of Ca is projected on for the shares, and not for the counts.", "The d shell of Ca is wide enough to take in part of the neighbours' states, so its weight in the filled states can be too high.", "The remaining notes are on the crystal's structure and ground state.", "In our tests on oxides, the gap in r²SCAN with a U missed measured ones by 0.5 eV on average, and was about as often too wide as too narrow.", "r²SCAN+U can choose the wrong magnetic order, or give one to a crystal that really has none."], "structure": {"cell": {"a": 9.116, "c": 10.588}, "sites": [["Ca", "18e", 0.3624, 0, 0.25], ["Zn", "6a", 0, 0, 0.25], ["Mn", "6b", 0, 0, 0], ["O", "36f", 0.0248, 0.1787, 0.3924]], "relaxed_in": "r²SCAN+U (U = 1.7 eV on Mn)", "starting_structure": "a calculated one from the Materials Project"}, "values": {"filled_shells": {"Zn 3d": {"electrons_per_atom": 10.0, "centre_eV": -4.71, "lower_mark_eV": -5.2, "upper_mark_eV": -2.6}, "Mn 3d": {"electrons_per_atom": 4.8, "centre_eV": -3.61, "lower_mark_eV": -5.5, "upper_mark_eV": -1.0}, "O 2p": {"electrons_per_atom": 5.2, "centre_eV": -2.03, "lower_mark_eV": -4.4, "upper_mark_eV": -0.4}}, "shares_within_0.3_eV_of_the_valence_band_top_percent": {"O 2p": 86, "Zn 3d": 6, "Ca 3d": 3, "Mn 3d": 3, "the rest": 2}, "shares_within_0.3_eV_of_the_conduction_band_bottom_percent": {"Mn 3d": 51, "O 2p": 37, "Ca 3d": 5, "the rest": 7}, "shares_of_the_highest_filled_state_percent": {"O 2p": 86, "Zn 3d": 8, "Mn 3d": 3, "Ca 3d": 2, "the rest": 1}, "shares_of_the_lowest_empty_state_percent": {"Mn 3d": 53, "O 2p": 34, "Ca 3d": 7, "the rest": 7}}, "ground_state": {"method": "r²SCAN+U", "program": "our DFT code", "energy_above_hull_meV_per_atom": 0, "magnetic_order": "antiferromagnetic"}, "run_times": {"this_property": ["Our DFT code, r²SCAN+U single point with density of states, 2 runs (22 atoms, 4×4×4 k-mesh, 9×9×9 k-mesh for the density of states, spin-polarised): 34 to 39 s each on 16 vCPUs (AMD EPYC).", "Of these, the runs added for the analysis of the shells used 9.1 vCPU-minutes.", "Of these, the runs added for the analysis of the band edges used 10 vCPU-minutes."]}}